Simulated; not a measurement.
{"formula": "La3Ta2N5Se2", "space_group": "I4/mmm", "property": "Seebeck coefficient against doping and temperature", "of": {"carriers": "holes"}, "method": {"name": "Boltzmann equation at a constant relaxation time, on r²SCAN's bands with spin–orbit coupling", "program": "The DFT code and BoltzTraP2 26.3.1", "known_error": "In our tests on 18 doped crystals with gaps under 1 eV in r²SCAN, it missed 76 measured coefficients by 24 μV/K in the median, and nine in ten by under 100. Our checks add no k-points between the lines that a note describes, so a value can occasionally be off by several times what they show, above all where many bands cross near an edge, as in a supercell."}, "notes": ["The undoped values hang on the gap, and the coefficient above all on the assumption that electrons and holes have the same relaxation time. At 300 K they hold only for a perfect crystal, since a real one's defects can outnumber so few carriers.", "Each mass is that of one parabolic band with as many holes and the same conductivity or Seebeck coefficient. Those are of the holes alone, and count the undoped crystal's own among them.", "While one sign of carrier conducts, the coefficient depends on how the relaxation time changes with energy, and not on its length. The second set of values has scattering in proportion to the density of states, which in doped crystals missed measurements by more, nearly always falling short, and sometimes had the wrong sign.", "Doping only moves the Fermi level in the static crystal's bands, which is crude at 10²¹ per cm³. Phonon drag and polarons are left out, and whether the crystal can be so doped or so heated isn't calculated.", "The remaining notes are on the crystal's structure and ground state.", "With spin–orbit coupling a gap in r²SCAN is usually too narrow, so it needn't be nearer the real one than the gap without."], "caution": "Some of these results are doubtful; see the notes after them.", "structure": {"cell": {"a": 4.118, "c": 23.997}, "sites": [["La", "2a", 0, 0, 0], ["La", "4e", 0, 0, 0.1604], ["Ta", "4e", 0, 0, 0.4189], ["N", "2b", 0, 0, 0.5], ["N", "8g", 0, 0.5, 0.0886], ["Se", "4e", 0, 0, 0.2983]], "relaxed_in": "r²SCAN", "starting_structure": "a calculated one from the Alexandria database"}, "values": {"net_doping_per_cm3": [1e+18, 1e+19, 1e+20, 1e+21], "seebeck_coefficient_microvolt_per_K": {"300 K": [410, 224, 95, 43], "600 K": [-13, 306, 174, 84], "900 K": [-82, 71, 232, 121]}, "seebeck_coefficient_with_scattering_by_density_of_states_microvolt_per_K": {"300 K": [336, 149, 32, -32], "600 K": [-181, 185, 88, -7], "900 K": [-196, -131, 108, 18]}, "seebeck_coefficient_by_axis_microvolt_per_K": {"a": {"300 K": [409, 222, 90, 47], "600 K": [-31, 299, 171, 90], "900 K": [-96, 54, 231, 127]}, "c": {"300 K": [439, 262, 160, -2], "600 K": [533, 392, 206, 19], "900 K": [434, 398, 236, 51]}}, "conductivity_over_relaxation_time_1e18_per_ohm_m_s": {"300 K": [0.068, 0.64, 4.6, 27], "600 K": [0.2, 0.5, 4.1, 26], "900 K": [0.97, 0.93, 3.5, 24]}, "conductivity_over_relaxation_time_by_axis_1e18_per_ohm_m_s": {"a": {"300 K": [0.097, 0.92, 6.4, 36], "600 K": [0.28, 0.7, 5.6, 36], "900 K": [1.4, 1.3, 4.8, 34]}, "c": {"300 K": [0.0093, 0.089, 1.0, 7.1], "600 K": [0.019, 0.1, 1.1, 6.3], "900 K": [0.077, 0.13, 0.91, 5.3]}}, "undoped_seebeck_coefficient_microvolt_per_K": {"300 K": -214, "600 K": -142, "900 K": -97}, "undoped_seebeck_coefficient_with_scattering_by_density_of_states_microvolt_per_K": {"300 K": -272, "600 K": -257, "900 K": -200}, "undoped_seebeck_coefficient_by_axis_microvolt_per_K": {"a": {"300 K": -230, "600 K": -158, "900 K": -110}, "c": {"300 K": 778, "600 K": 563, "900 K": 438}}, "undoped_conductivity_over_relaxation_time_1e18_per_ohm_m_s": {"300 K": 0.0037, "600 K": 0.21, "900 K": 0.99}, "undoped_conductivity_over_relaxation_time_by_axis_1e18_per_ohm_m_s": {"a": {"300 K": 0.0055, "600 K": 0.31, "900 K": 1.5}, "c": {"300 K": 0.00018, "600 K": 0.013, "900 K": 0.073}}, "undoped_carriers_of_each_sign_per_cm3": {"300 K": 1.9e+16, "600 K": 1.3e+18, "900 K": 7.8e+18}, "fermi_level_below_the_valence_band_top_eV": {"300 K": [-0.06, 0.01, 0.11, 0.34], "600 K": [-0.16, -0.07, 0.08, 0.31], "900 K": [-0.19, -0.14, 0.02, 0.28]}, "conductivity_mass_in_electron_masses": {"300 K": [0.41, 0.44, 0.61, 1.1], "600 K": [0.58, 0.59, 0.69, 1.1], "900 K": [0.75, 0.75, 0.81, 1.2]}, "seebeck_mass_in_electron_masses": {"300 K": [0.53, 0.55, 0.73, 1.4], "600 K": [0.7, 0.71, 0.82, 1.5], "900 K": [0.91, 0.91, 0.99, 1.5]}, "highest_power_factor_over_relaxation_time_1e10_W_per_m_K2_s": {"300 K": 4.9, "600 K": 18, "900 K": 36}, "doping_at_that_power_factor_per_cm3": {"300 K": 1e+21, "600 K": 1e+21, "900 K": 1e+21}, "seebeck_coefficient_at_that_power_factor_microvolt_per_K": {"300 K": 43, "600 K": 84, "900 K": 121}, "with_a_coefficient_of_at_least_100_microvolt_per_K": {"highest_power_factor_over_relaxation_time_1e10_W_per_m_K2_s": {"300 K": 4.1, "600 K": 15}, "doping_at_that_power_factor_per_cm3": {"300 K": 9e+19, "600 K": 5e+20}, "seebeck_coefficient_at_that_power_factor_microvolt_per_K": {"300 K": 101, "600 K": 101}}, "gap_of_these_bands_eV": 0.33}, "ground_state": {"method": "r²SCAN", "program": "dft", "energy_above_hull_meV_per_atom": 0, "magnetic_order": "none"}, "notes_on_the_results": {"notes": ["The undoped crystal's own electrons and holes change the coefficient by 10 μV/K or more up to 10¹⁹ per cm³ at 600 K and up to 10²⁰ at 900 K, and the second set's often at heavier doping and lower temperature too. Those values, of which some even have their sign reversed, hang on the gap, and on giving electrons and holes the same relaxation time. r²SCAN usually makes a gap too narrow. HSE06 gives these bands a gap of 0.72 eV.", "The bands have a gap of 0.33 eV, against a gap of 0.48 eV without spin–orbit coupling. r²SCAN puts empty f bands too low and filled ones too high, so these results would be unreliable if the narrow f bands of La lay near a band edge, which this calculation doesn't tell.", "Within 0.3 eV of their top, the valence bands have maxima at Γ (one valley) and at Γ (one valley, 0.10 eV lower).", "The sums count the calculated bands' states within 1.2 eV of the band edges, with BoltzTraP2's limit on the Fermi function's argument (fd._FD_XMAX) set to 60. For the second set, our script finds the mean squared velocity at each energy in bins of 0.005 meV, on up to eight randomly shifted k-meshes.", "BoltzTraP2 interpolated the bands from 117 k-points that symmetry leaves distinct, and misses further points near the edges by about 2 meV. The crystal's lattice planes lie up to 12.0 Å apart, so each k-point near a band edge was put on a line of 12 across the zone, at right angles to those planes. As a check, the sums were repeated with lines of half as many, and with a Fourier series that is smoother from one line to the next, each time with other random shifts. That changes the given tables of Seebeck coefficients and conductivities by 5% or less, with a coefficient's size taken as at least 86 μV/K and at most 500.", "The values without an axis are for grains of all orientations side by side. It can conduct under 5% as well along c as it does at best, so the coefficient there is of little use, and a few carriers of the other sign can set it.", "The highest power factor is sought among the dopings of 10¹⁷ to 10²¹ per cm³ that give the coefficient the carriers' own sign, and leave the Fermi level within 0.5 eV of the gap. At 300, 600 and 900 K it is still rising at one of those limits. At 300 and 600 K its coefficient is under 100 μV/K in size, so the carriers' own conduction of heat would leave a poor thermoelectric.", "The remaining notes are on the crystal's structure and ground state.", "In r²SCAN, a gap as narrow as this crystal's is often half the real one, or less."]}, "run_times": {"this_property": ["r²SCAN+SOC single point with band energies, 3 runs (12 atoms, 100 k-points): from 10 s (bands at 13 k-points) to 17 s (bands at 27 k-points) on 16 vCPUs (AMD EPYC), summing to 44 s.", "r²SCAN+SOC single point with band energies (12 atoms, 100 k-points, bands at 73 k-points): 1.8 min on 4 vCPUs (Intel Xeon).", "BoltzTraP2, band interpolation and Boltzmann transport, 3 runs (12 atoms, 10 bands): from 15 s to 18 s (both of those: 117 irreducible k-points) on 4 vCPUs (Intel Xeon), summing to 49 s.", "BoltzTraP2, band interpolation and search for valleys (12 atoms, 10 bands, 50 irreducible k-points): 3 s on 4 vCPUs (AMD EPYC).", "Together these used 22 vCPU-minutes."]}}